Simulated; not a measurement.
{"formula": "Ra4LuIr3O12", "space_group": "R-3m", "property": "electric field gradients and quadrupole couplings", "method": {"name": "r²SCAN", "program": "dft", "known_error": "These runs use the DFT code's usual PAW data, as the ground state did."}, "notes": ["The gradients are for atoms at rest. Vzz is the tensor's principal value of largest size. A coupling is the size of eQVzz/h, for the isotope's tabulated quadrupole moment Q (Stone, IAEA, INDC(NDS)-0833, 2021). A site's number counts its element's sites in the structure's order.", "Spin–orbit coupling is left out, which can move the gradients at and beside Lu and Ir. In our tests it moved some heavy elements' by next to nothing, and Bi's in Bi₂Se₃ by over half.", "We haven't compared a gradient at Ra1 and Ra2 with measurement, so the known error doesn't cover it.", "The gradients are those of the magnetic state, whose order, uneven filling of the orbitals or slight distortion can give a site a gradient or an asymmetry that the structure's symmetry forbids. Where it makes a site's atoms differ, the largest is given. An NQR line leaves out the hyperfine field of that order, which would split it.", "The gradient at Ir depends on how its open d shell is filled, which spin–orbit coupling, left out here, can change. In our tests on four salts of Fe with nearly degenerate d orbitals, the splittings were mostly 1.6 to 3 times too large.", "The remaining notes are on the crystal's structure and ground state.", "Nearly all the compounds of Ra from which the hull is built are copies of like elements' compounds, so a missing competing phase is likelier than usual.", "Without a U, r²SCAN can turn an insulating oxide or halide with moments into a metal.", "The magnetic orders were compared without spin–orbit coupling, which is strong on Ir, and can change which is lowest.", "r²SCAN can give a metal moments that are too large, or that the real one lacks, and can choose the wrong order."], "values": {"sites": {"Ra1": {"Vzz_1e21_V_per_m2": 11.2, "asymmetry": 0.0}, "Ra2": {"Vzz_1e21_V_per_m2": 5.78, "asymmetry": 0.01}, "Lu": {"Vzz_1e21_V_per_m2": 3.99, "asymmetry": 0.0, "isotope": "175Lu", "quadrupole_coupling_size_MHz": 337, "highest_NQR_line_MHz": 72.1}, "Ir1": {"Vzz_1e21_V_per_m2": 28.4, "asymmetry": 0.0, "Vzz_axis": "along c", "isotope": "191Ir", "quadrupole_coupling_size_MHz": 560, "highest_NQR_line_MHz": 280}, "Ir2": {"Vzz_1e21_V_per_m2": 11.3, "asymmetry": 0.01, "Vzz_axis": "along c", "isotope": "191Ir", "quadrupole_coupling_size_MHz": 224, "highest_NQR_line_MHz": 112}, "O1": {"Vzz_1e21_V_per_m2": -9.34, "asymmetry": 0.08, "isotope": "17O", "quadrupole_coupling_size_MHz": 5.78, "highest_NQR_line_MHz": 1.73}, "O2": {"Vzz_1e21_V_per_m2": 8.46, "asymmetry": 0.03, "isotope": "17O", "quadrupole_coupling_size_MHz": 5.24, "highest_NQR_line_MHz": 1.57}}}, "structure": {"cell": {"a": 5.951, "c": 29.287}, "sites": [["Ra", "6c", 0, 0, 0.128], ["Ra", "6c", 0, 0, 0.2876], ["Lu", "3a", 0, 0, 0], ["Ir", "3b", 0, 0, 0.5], ["Ir", "6c", 0, 0, 0.413], ["O", "18h", 0.1539, 0.8461, 0.457], ["O", "18h", 0.1586, 0.8414, 0.6244]], "relaxed_in": "r²SCAN", "starting_structure": "a guess, made by putting other elements into another crystal's structure, with its cell estimated from like compounds, by learned potentials and a fit to DFT's volumes"}, "ground_state": {"method": "r²SCAN", "program": "dft", "energy_above_hull_meV_per_atom": 0, "magnetic_order": "antiferromagnetic"}, "notes_on_the_results": {"notes": ["By Löwdin's projections in the DFT code, Ir1's d orbitals hold 7.09 electrons, and dxy + dx²−y² − (dxz + dyz)/2 − dz² is +0.46, with z along the axis of Vzz; Ir2's d orbitals hold 6.95 electrons, and dxy + dx²−y² − (dxz + dyz)/2 − dz² is +0.15, with z along the axis of Vzz. These counts move charge from anions to cations, so they compare only between sites with like neighbours, and to about 0.03 electron. A positive imbalance makes Vzz more positive, but uneven p orbitals, which aren't counted, often outweigh it.", "The gradient at Ir1 and Ir2 is less sure than the known error says.", "At Ra1, Ra2, Lu, O1 and O2, a coarser mesh of k-points may change the gradient by up to a quarter, or by 0.04 × 10²¹ V/m² where it is small.", "The remaining notes are on the crystal's structure and ground state.", "The crystal's relaxation began in space group C2/m with 20 atoms in the primitive cell, and ended within 0.03 Å of the higher symmetry of space group R-3m.", "We don't give the band gap with spin–orbit coupling, which is in doubt."]}, "run_times": {"this_property": ["r²SCAN single point with electric field gradients (40 atoms, 200 k-points, spin-polarised): 6.3 min on 16 vCPUs (Intel Xeon).", "r²SCAN single point with electric field gradients on a coarser k-mesh as a check (40 atoms, 98 k-points, spin-polarised): 3.5 min on 16 vCPUs (Intel Xeon).", "r²SCAN single point (40 atoms, 200 k-points, spin-polarised): 2.7 min on 16 vCPUs (AMD EPYC).", "Together these used 3.3 vCPU-hours."]}}